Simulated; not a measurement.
{"formula": "BaB2Se4", "space_group": "Cccm", "property": "point defect", "of": {"defect": "Eu on Ba's site"}, "method": {"name": "r²SCAN+rVV10 supercell at one k-point, searched from several starting structures in PBEsol, corrected for its size, and set against HSE06's band edges", "program": "VASP 6.6.1, with our DFT code for the band edges and the permittivity, and pydefect 0.10.1 for the correction", "known_error": "Levels of a 4f shell weren't checked against measurement, but in r²SCAN Eu's lay 1.1 and 2.9 eV nearer the valence band, in two crystals, than an empirical model of spectra puts them; formation energies were 0.5 eV off for Schottky and Frenkel pairs, nearly all in halides, and a like calculation of neutral oxygen vacancies was 0.8 eV off."}, "notes": ["Charges from +3 to −1 were calculated, in a supercell of 56 atoms whose images lie 11.1 Å apart. There, at one mean-value k-point, away from Γ, VASP relaxed 17 defect structures with PBEsol, and then, with r²SCAN+rVV10, the best at each charge that the defect held. A relaxation stops, often at its first step in the second functional, once it is predicted to gain under 4 meV more in the first or 8 meV in the second, and that gain is counted. One that runs out of steps may have up to 50 meV left. The size correction (after Kumagai and Oba) uses a static permittivity of 7.5 to 9.9 by axis.", "Where Eu has a partly filled d or f shell, its levels are less sure, since r²SCAN misplaces such a shell. Spin–orbit coupling is left out, though it is strong in the f shell of Eu.", "Each charge's spin was set by Hund's rule. Only the nearest neighbours are listed, so longer bonds may be left out. HSE06 often makes so wide a gap too narrow, by a few tenths of an eV or, in the widest, by over 2 eV, so levels may lie further from one edge or both than is given, and one just inside the true gap may be missed. The edges' error also passes into the formation energies of charged states, and of those with a shallow or localised carrier.", "The remaining notes are on the crystal's structure and ground state.", "The crystal lies 16 meV per atom above another structure of this formula, one built by analogy with a form of BaB₂S₄, in space group Cc.", "The gap in r²SCAN+rVV10 is typically 20 to 30% too narrow, by our tests."], "caution": "Some of these results are doubtful; see the notes after them.", "structure": {"cell": {"a": 5.542, "b": 11.079, "c": 11.089}, "sites": [["Ba", "4a", 0, 0, 0.25], ["B", "8l", 0.0002, 0.2517, 0], ["Se", "8k", 0.25, 0.25, 0.1393], ["Se", "8l", 0.2495, 0.8894, 0]], "relaxed_in": "r²SCAN+rVV10", "starting_structure": "a calculated one, made by putting other elements into a structure from the Materials Project or the Crystallography Open Database and relaxing it with the learned potential PET-OMat"}, "values": {"host_band_gap_eV": 2.54, "stable_charges": [1, 0], "transition_levels": [{"charges": "+1/0", "above_valence_band_eV": 0.42, "below_conduction_band_eV": 2.12}], "formation_energy_with_fermi_level_at_valence_band_top_eV": {"+1": -0.18, "0": 0.24}, "formation_energy_with_fermi_level_in_mid_gap_eV": 0.24, "growth_for_these_energies": {"favours_the_defect": "most", "chemical_potentials_from_elements_at_0_K_eV": {"Eu": -4.7, "Ba": -4.84}, "in_equilibrium_with": ["the phases into which the crystal would decompose, in its place", "solid BSe from our own calculations", "solid Ba₂B₄Se₁₃ from the Materials Project", "solid Ba₇B₄Se₁₃ from the Materials Project", "solid EuSe₂ (structure by analogy)"]}, "unpaired_electrons": {"+1": 6, "0": 7}, "capture_of_a_carrier": {"charge_before": 1, "captures": "electron", "zero_phonon_line_eV": 2.12, "relaxation_energy_eV": 0.15, "mean_phonon_energy_meV": null, "huang_rhys_factor": null, "classical_barrier_to_nonradiative_capture_eV": null, "emission_peak_if_radiative_eV": 1.97, "emission_width_at_300_K_eV": 0.21}}, "ground_state": {"method": "r²SCAN+rVV10", "program": "our DFT code", "energy_above_hull_meV_per_atom": 16, "magnetic_order": "none"}, "notes_on_the_results": {"notes": ["Aligned by the mean electrostatic potential, HSE06's valence-band top lies 0.30 eV below r²SCAN+rVV10's, and its conduction-band bottom 0.36 eV above r²SCAN+rVV10's, whose gap is 1.87 eV with the supercell's settings. Unless it is said below, a deep level stays put while those edges move, so its depth changes by that edge's shift.", "At a charge of +1, with six unpaired electrons and 92% of the atoms' spin on one Eu, it has 8 Se at 3.17 to 3.21 Å and 4 B at 3.82 to 3.86 Å, where Ba had 8 Se at 3.33 Å and 4 B at 3.93 Å. At a charge of 0, with seven unpaired electrons and 99% of the atoms' spin on one Eu, it has 8 Se at 3.23 to 3.26 Å and 4 B at 3.84 to 3.87 Å, where Ba had 8 Se at 3.33 Å and 4 B at 3.93 Å.", "These energies put the crystal 13 meV per atom above its competing phases of other formulas, which is within the functional's error, so it is taken as level with them, which narrows the chemical potentials' range or fixes them.", "At a charge of +1 the defect can capture an electron from the conduction-band bottom, which frees 2.12 eV. The atoms then move, by 1.8 amu^½ Å in mass-weighted distance, and give 0.15 eV to phonons, so the emission peaks at 1.97 eV. Of that relaxation, 0.10 eV is the correction for the cell's size, mostly for the ions' polarisation beyond it. The motion and its forces are only those within the cell. They relax too little within the cell for the phonons' energy to be told from noise, but by a classical estimate the band is 0.21 eV wide at half its height at 300 K. As it came, that energy is 32 meV, for a Huang–Rhys factor of 4.7, which is only for information. The two states' parabolas cross 6.5 eV up, which is the classical barrier to capture without light. Any error in HSE06's gap passes into these energies. This isn't the light of a transition within Eu's own d or f shells, which wasn't calculated. With so little relaxation the barrier can't be told from noise either. In our tests in GaN, this method's emission peaks were 0.15 to 0.9 eV too low.", "With the Fermi level less than 0.18 eV above the valence-band top its energy is below zero, so it would form until it had pushed the Fermi level back."]}, "run_times": {"this_property": ["Our DFT code, r²SCAN single point, 2 runs (14 atoms): 9 s (24 k-points) and 20 s (144 k-points) on 4 vCPUs (AMD EPYC).", "Our DFT code, r²SCAN single point with band energies (14 atoms, 24 k-points, bands at 56 k-points): 12 s on 16 vCPUs (AMD EPYC).", "Our DFT code, r²SCAN single point with band energies, 2 runs (14 atoms): 12 s (81 k-points, bands at 4 k-points) and 13 s (24 k-points, bands at 8 k-points) on 4 vCPUs.", "Our DFT code, HSE06 single point with band energies (14 atoms, 24 k-points, bands at 1 k-point): 96 s on 16 vCPUs (Intel Xeon).", "Our DFT code, r²SCAN DFPT Γ-point phonons, permittivity and Born charges with their ground state (14 atoms, 48 k-points, further k-points of its own for the field's response): 2.6 min on 16 vCPUs (Intel Xeon).", "pydefect, finite-size charge corrections, 17 runs: 2 to 3 s each on 4 vCPUs (AMD EPYC), summing to 37 s.", "Its runs, timed or not, include those on the perfect crystal, and any on an element, but not those behind its hull of competing phases."]}}